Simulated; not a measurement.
{"formula": "Ti2Ta3Nb", "space_group": "P2_1/m", "property": "plasma frequency and Fermi velocity", "method": {"name": "r²SCAN", "program": "The DFT code and BoltzTraP2 26.3.1", "known_error": "In our tests on 28 metals, its plasma frequencies missed the measured ones by 13% in the median and were mostly too high, most of all in the magnets Fe and FeSn, at 1.7 and 2.6 times the measured."}, "notes": ["BoltzTraP2 interpolated the bands from 7366 irreducible k-points. The sums over the Fermi surface are at 300 K, without spin–orbit coupling. The plasma frequency is Drude's, unscreened. All electrons are taken to have one mean free path λ, which isn't calculated. Correlations that make electrons heavier are left out.", "These are the figures of the magnetic order that is given, and can change much with that order.", "The remaining notes are on the crystal's structure and ground state.", "r²SCAN can give a metal moments that are too large, or that the real one lacks, and can choose the wrong order."], "structure": {"cell": {"a": 6.588, "b": 4.649, "c": 7.193, "beta": 103.86}, "sites": [["Ti", "2e", 0.0418, 0.25, 0.1634], ["Ti", "2e", 0.3784, 0.25, 0.5048], ["Ta", "2e", 0.208, 0.25, 0.8277], ["Ta", "2e", 0.5402, 0.25, 0.167], ["Ta", "2e", 0.8733, 0.25, 0.4962], ["Nb", "2e", 0.7092, 0.25, 0.8373]], "relaxed_in": "r²SCAN", "starting_structure": "a calculated one from the Alexandria database"}, "values": {"plasma_frequency_eV": 3.75, "rms_fermi_velocity_1e5_m_per_s": 2.65, "resistivity_times_mean_free_path_1e-16_ohm_m2": 10.1, "lowest_plasma_frequency_eV": 2.8, "highest_plasma_frequency_eV": 4.97, "resistivity_times_mean_free_path_along_best_axis_1e-16_ohm_m2": 5.95, "resistivity_times_mean_free_path_along_worst_axis_1e-16_ohm_m2": 17.5}, "ground_state": {"method": "r²SCAN", "program": "dft", "energy_above_hull_meV_per_atom": 62, "magnetic_order": "antiferromagnetic"}, "notes_on_the_results": {"notes": ["The plasma frequency is 4.97 eV along a, 3.11 along b and 2.80 normal to the ab plane, with a root mean square of 3.75. On their own k-mesh, these sums have 1.37 states per eV and atom at the Fermi level.", "The resistivity times λ is 5.95 × 10⁻¹⁶ Ω m² along a, 13.8 along b and 17.5 normal to the ab plane, with a harmonic mean of 10.1."]}, "run_times": {"this_property": ["r²SCAN single point with band energies, 53 runs (24 atoms, 216 k-points, spin-polarised): from 57 s (bands at 57 k-points) to 2.7 min (bands at 295 k-points) on 16 vCPUs, summing to 1.8 h.", "BoltzTraP2, band interpolation and Boltzmann transport, 5 runs (24 atoms): from 5 s (56 bands, 57 irreducible k-points) to 50 s (60 bands, 2,794 irreducible k-points) on 4 vCPUs (AMD EPYC), summing to 90 s.", "BoltzTraP2, band interpolation and Boltzmann transport (24 atoms, 60 bands, 7,366 irreducible k-points): 4.2 min on 32 vCPUs (AMD EPYC).", "Together these used 31 vCPU-hours."]}}